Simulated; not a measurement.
{"formula": "Fr2CaCl4", "space_group": "I4/mmm", "property": "band gap", "method": {"name": "HSE06, without phonons or spin–orbit coupling, but for the values that name the coupling", "program": "dft"}, "notes": ["HSE06's band edges were sought on its k-mesh, at points where the ground state's bands lie at or near their edges, and where its own levels pointed to a narrower gap. So a place that symmetry doesn't fix is usually taken from those bands, and is only rough.", "The change that spin–orbit coupling makes to the gap is from HSE06 made self-consistent with it.", "Coordinates of k are in the reciprocal axes of the conventional cell.", "The remaining notes are on the crystal's structure and ground state.", "Nearly all the compounds of Fr from which the hull is built are copies of like elements' compounds, so a missing competing phase is likelier than usual."], "structure": {"cell": {"a": 5.355, "c": 17.477}, "sites": [["Fr", "4e", 0, 0, 0.3557], ["Ca", "2a", 0, 0, 0], ["Cl", "4c", 0, 0.5, 0], ["Cl", "4e", 0, 0, 0.1557]], "relaxed_in": "r²SCAN+rVV10", "starting_structure": "a guess, made by putting other elements into another crystal's structure, with its cell estimated from like compounds, by learned potentials and a fit to DFT's volumes"}, "values": {"band_gap_eV": 6.15, "gap_type": "indirect", "valence_top_at": "near k = (0.27, 0, 0)", "conduction_bottom_at": "Γ", "least_direct_gap_eV": 6.23, "least_direct_gap_at": "Γ", "band_gap_with_spin_orbit_eV": 6.08, "least_direct_gap_with_spin_orbit_eV": 6.12}, "ground_state": {"method": "r²SCAN+rVV10", "program": "dft", "energy_above_hull_meV_per_atom": 8, "band_gap_eV": 5.39, "band_gap_with_spin_orbit_eV": 5.34, "magnetic_order": "none"}, "notes_on_the_results": {"on_the_method": {"known_error": "In our tests on 19 halides to which it gave over 6 eV, HSE06 was 2 eV narrower than the measured gap on average."}}, "run_times": {"this_property": ["HSE06 single point with band energies, 2 runs (7 atoms): 6 s (3×3×3 k-mesh, bands at 2 k-points) and 7 s (32 k-points, bands at 3 k-points) on 16 vCPUs (AMD EPYC).", "HSE06+SOC single point with band energies (7 atoms, 3×3×3 k-mesh, bands at 2 k-points): 6.9 min on 32 vCPUs (Intel Xeon).", "Together these used 3.7 vCPU-hours."]}}